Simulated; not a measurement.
{"material": "amorphous H₅₀Si₃₀N₂₀ at 1.970 g/cm³", "nominal_atomic_percent": {"H": 50.0, "N": 20.0, "Si": 30.0}, "how_its_cells_were_made": "Learned potentials (NEPs) cooled 6 melts of about 153 atoms (starting temperature 3000 to 3300 K) at 6.6 to 29 K/ps, at the stated density. Of several coolings of each, the amorphous one of lowest energy was annealed by the learned potential PET-MAD. The amorphous ones were 6 from the NEP fitted to PBEsol. VASP, in r²SCAN+rVV10 without spin, then relaxed each glass's atoms at 0 K. Springs hindered gas molecules from forming while it was hot. The density is an input. So fast a quench leaves far more dangling bonds than a real film has, and the composition may really crystallise or unmix.", "remarks": ["Some of these results are doubtful; see the notes after them."], "cell": "Number 4 of 4. One cell's values scatter about the glass's.", "atoms_in_the_cell": {"H": 76, "N": 30, "Si": 46}, "structure": {"method": "A learned potential's quench, last relaxed in r²SCAN+rVV10 by our DFT code.", "cubic_cell_side_angstrom": 11.467, "positions_angstrom": {"H": [[3.16, 9.91, 8.81], [6.88, 6.3, 3.19], [11.37, 7.06, 9.77], [9.39, 9.88, 2.5], [3.53, 9.19, 5.05], [1.84, 0.4, 7.12], [2.92, 0.89, 10.41], [2.27, 7.72, 3.09], [5.46, 8.14, 3.39], [3.91, 11.2, 6.36], [1.03, 7.92, 1.45], [1.97, 9.72, 6.68], [3.96, 4.85, 0.64], [6.82, 5.1, 0.93], [5.5, 6.52, 10.5], [5.51, 2.99, 3.8], [4.32, 10.99, 10.37], [4.77, 0.66, 3.73], [7.01, 11.17, 9.92], [4.46, 3.94, 6.01], [8.43, 2.84, 1.97], [5.76, 10.18, 4.64], [3.9, 11.06, 1.3], [6.86, 8.84, 9.21], [3.91, 9.93, 3.05], [7.49, 6.21, 10.38], [0.8, 8.3, 7.6], [2.09, 4.16, 2.31], [8.8, 4.73, 3.23], [6.24, 3.08, 0.71], [1.68, 5.72, 0.0], [0.84, 8.88, 4.36], [7.73, 8.39, 3.63], [5.28, 6.67, 1.47], [7.49, 6.62, 7.86], [3.29, 6.95, 0.02], [8.83, 7.09, 2.32], [3.59, 5.9, 6.33], [1.64, 8.08, 9.33], [2.1, 5.43, 4.06], [8.36, 10.67, 7.71], [4.0, 6.8, 4.4], [7.3, 11.44, 5.96], [10.92, 8.17, 5.67], [6.66, 2.08, 5.01], [5.94, 4.45, 10.18], [3.92, 7.96, 9.46], [9.93, 8.93, 7.75], [9.48, 5.48, 9.61], [3.32, 8.11, 7.28], [10.41, 2.98, 3.26], [5.1, 7.52, 5.75], [11.24, 4.37, 1.0], [4.35, 4.08, 8.41], [8.38, 4.04, 10.94], [5.79, 10.65, 7.98], [5.39, 0.94, 0.09], [10.15, 8.23, 3.78], [4.97, 6.49, 7.95], [9.42, 8.1, 9.8], [3.33, 2.11, 7.12], [10.04, 2.77, 9.74], [7.34, 9.15, 6.88], [9.82, 2.45, 0.03], [7.02, 4.3, 4.61], [8.82, 9.13, 5.6], [5.83, 1.53, 7.06], [4.31, 2.88, 10.74], [6.18, 5.6, 6.12], [5.98, 1.04, 9.37], [5.24, 4.63, 2.66], [3.02, 4.67, 9.79], [6.94, 7.68, 1.45], [6.11, 1.41, 2.28], [1.39, 6.73, 5.85], [2.01, 6.17, 8.11]], "N": [[10.67, 0.38, 7.29], [5.08, 8.9, 0.13], [1.94, 11.24, 4.56], [10.23, 0.87, 2.05], [8.27, 1.79, 8.13], [8.08, 9.44, 0.02], [8.67, 6.49, 5.12], [0.94, 1.85, 9.04], [3.09, 2.4, 4.49], [10.74, 4.66, 5.13], [9.16, 1.83, 5.56], [1.39, 1.66, 2.5], [0.46, 1.98, 5.26], [0.51, 0.59, 11.44], [2.31, 9.61, 11.31], [8.43, 4.43, 6.81], [3.92, 2.35, 1.8], [0.42, 4.57, 9.48], [1.81, 3.04, 11.46], [9.56, 11.36, 9.91], [0.73, 10.59, 9.18], [10.66, 11.06, 4.47], [10.51, 6.34, 7.44], [10.98, 9.46, 11.4], [0.74, 10.42, 2.21], [8.02, 0.36, 3.51], [7.93, 0.66, 0.7], [1.82, 4.13, 6.36], [6.33, 10.2, 2.07], [10.7, 3.24, 7.35]], "Si": [[0.74, 0.42, 8.08], [7.96, 5.35, 0.03], [2.95, 6.45, 3.41], [0.38, 0.56, 1.66], [9.05, 2.84, 6.98], [0.68, 10.27, 3.91], [9.2, 0.28, 8.25], [10.91, 8.02, 7.14], [8.13, 11.04, 10.85], [9.57, 6.6, 1.13], [8.88, 8.13, 4.53], [10.49, 4.45, 3.43], [4.42, 2.07, 3.44], [4.45, 7.52, 10.77], [9.66, 5.51, 6.19], [5.78, 4.05, 8.77], [11.24, 3.09, 8.96], [1.71, 1.44, 4.2], [10.8, 5.87, 9.1], [10.62, 0.89, 5.63], [2.88, 10.35, 5.71], [3.22, 3.13, 6.05], [6.29, 9.26, 7.91], [6.53, 1.91, 8.32], [0.26, 3.52, 6.0], [3.93, 10.21, 0.1], [7.02, 5.32, 7.32], [0.95, 9.28, 0.91], [7.71, 1.05, 5.04], [2.28, 2.87, 1.65], [1.99, 9.48, 9.59], [2.17, 5.8, 6.69], [0.08, 5.62, 1.82], [7.02, 0.28, 2.12], [1.63, 1.57, 10.58], [5.01, 2.31, 0.45], [4.75, 7.73, 7.17], [9.13, 1.82, 1.15], [7.71, 5.49, 4.09], [1.77, 4.56, 10.56], [4.4, 5.55, 1.87], [6.65, 8.99, 0.87], [9.53, 8.48, 11.23], [9.56, 11.2, 3.13], [11.12, 10.89, 10.48], [5.31, 9.6, 3.35]]}}, "density": {"method": "It's an input.", "g_per_cm3": 1.97}, "pressure": {"method": "The static pressure at that density, in r²SCAN+rVV10 by our DFT code.", "known_error": "It was within 1.5 GPa of VASP's in 19 films. It depends on the quench, and isn't a prediction of a deposited film's stress.", "gpa": 4.4}, "thermal_conductivity": {"method": "Calculated by the harmonic theory of Allen and Feldman, in r²SCAN+rVV10 without spin, by our plane-wave PAW DFT code. That relaxed the cell's atoms again at its volume, to 0.003 eV/Å, and found its force constants by perturbation theory, at 500 eV and the k-point (¼, ¼, ¼). They were interpolated to 4×4×4 wavevectors, with the long-ranged forces of the Born charges. A mode's diffusivity sums its couplings to the others by the heat flux, and we gave that sum's delta function a Gaussian's standard deviation of 1.7 meV, which is four spacings of the lower half of the modes. The modes have Bose–Einstein statistics, and the structure is frozen at every temperature. Anharmonicity, the long free paths of sound waves, any electrons' heat and a film's interfaces are left out.", "known_error": "It failed its check, and can read far too low. For 17 films of silicon nitride, silicon and carbon at room temperature, it gave a median 0.7 of the measured value, and 0.4 to 1.0 for eight in ten. It told them apart no better than one constant does. Hydrogenated silicon came out at a third of the measured value, and a bulk diamond-like carbon at under a tenth. Three carbon films read 0.8 to 1.5 at room temperature, and 0.4 to 0.9 at 100 K.", "at_300_k_w_per_m_k": 0.576, "along_x_y_and_z_at_300_k_w_per_m_k": [0.559, 0.48, 0.689], "by_temperature_w_per_m_k": {"100 K": 0.282, "150 K": 0.383, "200 K": 0.459, "250 K": 0.523, "300 K": 0.576, "400 K": 0.656, "500 K": 0.71, "600 K": 0.746}}, "dielectric_response": {"method": "Perturbation theory in r²SCAN+rVV10 by our DFT code, on a shifted 2×2×2 mesh, with the ions' part from the harmonic modes at Γ. One soft mode can dominate that part in a cell.", "known_error": "These weren't checked against measurements, and defect levels in a quenched cell's gap can inflate them. In 16 cells the electronic constant was a median 7% above that of a method in VASP, and the static one 11%.", "electronic_dielectric_constant": 3.83, "static_dielectric_constant": 5.88, "mean_born_charges_e": {"H": -0.44, "N": -2.42, "Si": 2.3}}, "notes_on_the_results": {"remarks": ["At this density 2 of the 6 melts ended with a large hole, or with no network that runs through the cell in all three directions, and are left out.", "The cells together hold free molecules, which a real film might lose: 4 H6Si2."]}, "run_times": ["r²SCAN+rVV10 relaxation, perturbation theory with a field and Allen–Feldman sums in our DFT code (152 atoms): 2,112 s on 16 vCPUs (AMD EPYC)."]}